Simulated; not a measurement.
{"formula": "SrLa2Zn", "space_group": "P4mm", "property": "magnetic ground state among collinear orders", "method": {"name": "r²SCAN", "program": "dft", "known_error": "On metals with no moment on V to Ni or in an f shell in our tests, it told rightly whether a magnet has a net moment or is an antiferromagnet in 4 of 7, gave moments to 7 of 18 that have no magnetic order, and made weak magnets' moments several times too large. Its competing phases and elements may have used any of our builds. Put on one zero, their energies agreed within 0.13 meV per atom in nine of ten, but about one magnetic run in fifty ended in another state."}, "notes": ["The moments are spins alone, and a site's is that within a sphere whose radius is about 0.4 of its atom's shortest bond.", "A label such as La1 counts that element's sites, in the structure's order."], "caution": "Some of these results are doubtful; see the notes after them.", "values": {"magnetic_order": "antiferromagnetic", "kind_of_order_is_decided_in_this_method": false, "net_moment_μB_per_formula_unit": 0.0, "site_moments_μB": {"La1": [0.19, -0.19, 0.0], "La2": [0.3, -0.3]}, "list_of_orders": [{"order": "parallel spins (0.4 μB on only half of the La)", "energy_meV_per_magnetic_atom": 0}, {"order": "the ground state's order (spins opposed in 1/4 of the La2–La2 pairs at 3.82 Å)", "energy_meV_per_magnetic_atom": 2.3}, {"order": "another order (0.4 μB on only half of the La)", "energy_meV_per_magnetic_atom": 4.9}, {"order": "no moments", "energy_meV_per_magnetic_atom": 18.0}]}, "structure": {"cell": {"a": 3.826, "c": 9.621}, "sites": [["Sr", "1a", 0, 0, 0], ["La", "1a", 0, 0, 0.3892], ["La", "1b", 0.5, 0.5, 0.6581], ["Zn", "1b", 0.5, 0.5, 0.2109]], "relaxed_in": "r²SCAN", "starting_structure": "a calculated one from the Alexandria database"}, "ground_state": {"method": "r²SCAN", "program": "dft", "energy_above_hull_meV_per_atom": 82}, "notes_on_the_results": {"notes": ["By their coarse meshes of k-points, the list's energies can be several meV off.", "The magnetic order is undecided, since the lowest states are too close to rank with confidence. One of them has a net moment of 1.0 μB per formula unit, and the values are for another. Spins are parallel out to 3.74 Å, and opposed in 1/4 of the La2–La2 pairs at 3.83 Å and in half at 5.41 Å. The spins form (100) layers 1.9 to 3.8 Å apart, three up and three down. DFT often gives a metal weak moments that the real one lacks, so this one's may not be real.", "This is the lowest state found from eight collinear starts. The list's distances and energies, per magnetic atom, are from rougher runs with fewer k-points, on the structure relaxed from parallel spins. With the two compared states relaxed and with the full k-points, this state lies 3.0 meV per magnetic atom below parallel spins. The atoms that count as magnetic here are 3/4 of the La.", "In its magnetic order, a distortion shifts atoms by up to 0.05 Å, which is averaged out in the structure that is given."]}}